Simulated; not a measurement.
{"formula": "NbV5W6", "space_group": "Immm", "property": "Bader charges", "method": {"name": "r²SCAN, with Bader's analysis of the density", "program": "our DFT code", "known_error": "In our tests on over 100 crystals, our DFT code's and VASP's mean charges of an element differed by 0.01 e in the median, and by about 0.3 e at most, in perchlorates, where our DFT code's match a calculation with all the electrons."}, "notes": ["A Bader charge is not an oxidation state: in a salt it's usually smaller, and in an alloy it also counts how the atoms share the space.", "Our own script averages the atoms' charges, and gives any maximum of the density on a bond between two like atoms of a non-metal or metalloid to those atoms.", "Electrons between the atoms, as in an electride, count as an atom's unless the density has a maximum there.", "The values leave out spin–orbit coupling."], "structure": {"cell": {"a": 4.381, "b": 6.196, "c": 13.108}, "sites": [["Nb", "2a", 0, 0, 0], ["V", "2d", 0.5, 0, 0.5], ["V", "4i", 0, 0, 0.333], ["V", "4j", 0.5, 0, 0.1685], ["W", "4h", 0, 0.2437, 0.5], ["W", "8l", 0, 0.2532, 0.1692]], "relaxed_in": "r²SCAN", "starting_structure": "a calculated one from the Alexandria database"}, "values": {"mean_charges_e": {"Nb": 0.57, "V": 0.75, "W": -0.72}, "mean_basin_volumes_Å3": {"Nb": 13.7, "V": 10.3, "W": 18.8}}, "ground_state": {"method": "r²SCAN", "program": "our DFT code", "energy_above_hull_meV_per_atom": 43, "magnetic_order": "none"}, "run_times": {"this_property": ["Our DFT code, r²SCAN single point with Bader charges (12 atoms, 480 k-points): 57 s on 4 vCPUs (AMD EPYC)."]}}